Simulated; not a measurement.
{"formula": "Y2Ni4CuSb3", "space_group": "P-4m2", "property": "relaxed structure and formation energy", "method": {"name": "r²SCAN", "program": "dft", "known_error": "On compounds other than oxides and halides in our tests, it missed measured formation enthalpies by 0.06 eV per atom and volumes by 1.6% on average. Its competing phases and elements may have used any of our builds. Put on one zero, their energies agreed within 0.13 meV per atom in nine of ten, but about one magnetic run in fifty ended in another state."}, "notes": ["A learned potential took the relaxation's first steps, and DFT finished it. No distortion of lower symmetry was looked for, except any that an order of spins or orbitals brings, so the crystal may be unstable against one.", "The values with spin–orbit coupling rest on a further run, with no atom moved. All the others leave it out.", "The hull is built from a list of measured and predicted phases of these elements, in the same method. Most of those were relaxed by a learned potential and then loosely by DFT, which in a few left the potential's cell as it was.", "In our tests the cohesive energies of 22 transition metals missed by 0.4 eV per atom on average, and a compound carries its elements' errors in proportion.", "The states at the Fermi level are averaged over about 0.1 eV.", "A label such as Ni1 counts that element's sites, in the structure's order.", "Our list of phases has no other structure of this formula, so none was compared."], "structure": {"cell": {"a": 4.219, "c": 10.036}, "sites": [["Y", "2g", 0, 0.5, 0.2517], ["Ni", "1a", 0, 0, 0], ["Ni", "1b", 0.5, 0.5, 0], ["Ni", "2g", 0, 0.5, 0.6234], ["Cu", "1c", 0.5, 0.5, 0.5], ["Sb", "1d", 0, 0, 0.5], ["Sb", "2g", 0, 0.5, 0.8651]], "relaxed_in": "r²SCAN", "before_relaxation": {"source": "a guess, made by putting other elements into a known structure and scaling its cell", "space_group": "P-4m2", "cell": {"a": 4.285, "c": 9.774}, "sites": [["Y", "2g", 0, 0.5, 0.2487], ["Ni", "1a", 0, 0, 0], ["Ni", "1b", 0.5, 0.5, 0], ["Ni", "2g", 0, 0.5, 0.6177], ["Cu", "1c", 0.5, 0.5, 0.5], ["Sb", "1d", 0, 0, 0.5], ["Sb", "2g", 0, 0.5, 0.8685]]}}, "values": {"formation_energy_eV_per_atom": -0.596, "energy_above_hull_meV_per_atom": 50, "cohesive_energy_eV_per_atom": 4.43, "band_gap_eV": 0.0, "states_at_fermi_level_per_eV_per_atom": 0.51, "unenhanced_sommerfeld_coefficient_mJ_per_K2_per_mol_of_atoms": 1.21, "density_g_per_cm3": 7.82, "volume_Å3_per_atom": 17.86, "magnetic_order": "none", "formation_energy_with_spin_orbit_eV_per_atom": -0.593, "band_gap_with_spin_orbit_eV": 0.0, "states_at_fermi_level_with_spin_orbit_per_eV_per_atom": 0.52, "dimensions_of_bonding": 3, "is_polar": false, "nearest_neighbours_Å": {"Ni–Sb": 2.43, "Ni–Cu": 2.45, "Y–Sb": 3.2}, "neighbours": {"Y": "6 Sb (4 at 3.20 and 2 at 3.27 Å), 8 Ni (4 at 3.24 and 4 at 3.29 Å) and 2 Cu at 3.27 Å [1 more Sb at 3.88 Å]", "Ni1 and Ni2": "4 Sb at 2.51 Å, 4 Ni at 2.98 Å and 4 Y at 3.29 Å", "Ni3": "3 Sb (1 at 2.43 and 2 at 2.45 Å), 2 Cu at 2.45 Å and 4 Y at 3.24 Å", "Cu": "4 Ni at 2.45 Å, 4 Sb at 2.98 Å and 4 Y at 3.27 Å [distorted cuboctahedron]", "Sb1": "4 Ni at 2.45 Å, 4 Cu at 2.98 Å and 4 Y at 3.27 Å [distorted cuboctahedron]", "Sb2": "5 Ni (1 at 2.43 and 4 at 2.51 Å) and 4 Y at 3.20 Å"}, "lowest_mixture_of_other_formulas": [{"formula": "YNiSb", "space_group": "F-43m", "share_of_atoms": 0.6, "formation_energy_eV_per_atom": -0.99, "structure_is_from": "the Materials Project"}, {"formula": "NiSb", "space_group": "P6_3/mmc", "share_of_atoms": 0.2, "formation_energy_eV_per_atom": -0.255, "structure_is_from": "the Materials Project"}, {"formula": "Cu", "share_of_atoms": 0.1}, {"formula": "Ni", "share_of_atoms": 0.1}], "energy_above_that_mixture_meV_per_atom": 50}, "notes_on_the_results": {"notes": ["The formation energy is relative to hcp Y (ferromagnetic in r²SCAN, unlike the real metal; the moments lower that metal by about 40 meV per Y atom), ferromagnetic fcc Ni, fcc Cu and rhombohedral Sb.", "No lower state came from starting with parallel or opposed spins."]}, "run_times": {"relaxation_and_ground_state": ["The learned potential PET-OMat, first guess at the structure, which DFT may not use (10 atoms): 8 s on 4 vCPUs (AMD EPYC).", "r²SCAN single point, 11 runs (10 atoms): from 12 s (196 k-points, light settings) to 37 s (196 k-points, spin-polarised, light settings) on 4 vCPUs, summing to 4.3 min.", "r²SCAN single point, 2 runs (20 atoms, spin-polarised, light settings): 20 s (98 k-points) and 48 s (128 k-points) on 16 vCPUs.", "r²SCAN relaxation (10 atoms, 256 k-points, 5 steps): 9 s on 16 vCPUs (AMD EPYC).", "r²SCAN single point with band energies (10 atoms, 256 k-points, bands at 126 k-points): 26 s on 16 vCPUs (Intel Xeon).", "r²SCAN single point with density of states (10 atoms, 147 k-points, 1,176-point k-mesh for the density of states): 28 s on 4 vCPUs (Intel Xeon).", "r²SCAN+SOC single point with density of states (10 atoms, 147 k-points, 1,176-point k-mesh for the density of states): 40 s on 16 vCPUs (AMD EPYC).", "Together these used 58 vCPU-minutes."]}}